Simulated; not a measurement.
{"formula": "AuSnTe", "space_group": "P2_13", "property": "vacancy", "of": {"defect": "Au vacancy", "charge": 0}, "method": {"name": "r²SCAN+rVV10 supercell, relaxed in a fixed cell", "program": "dft", "known_error": "In 25 pure metals the vacancy's energy was 0.3 eV from the measured one on average and up to 1.1 eV off; no alloy or metallic compound was checked, and of magnetic compounds only two oxides, whose O vacancies were 0.3 and 0.9 eV too high."}, "notes": ["It is in a supercell of 48 atoms that repeats every 11.7 Å.", "Its cell was run without spin, so no moment was looked for.", "In the compound the chemical potential of Au is at most its element's, and wherever it is lower, the vacancy costs less by as much.", "The values leave out spin–orbit coupling."], "caution": "The crystal's structure or ground state is in some doubt; see the notes after the results.", "values": {"formation_energy_with_its_atom_put_in_its_element_eV": 0.9, "the_same_with_no_atom_moved_eV": 1.18, "element_as": "fcc Au (space group Fm-3m)", "change_of_net_moment_muB": null}, "structure": {"cell": {"a": 6.768}, "sites": [["Au", "4a", 0.259, 0.259, 0.259], ["Sn", "4a", 0.8714, 0.8714, 0.8714], ["Te", "4a", 0.6219, 0.6219, 0.6219]], "relaxed_in": "r²SCAN+rVV10", "starting_structure": "a guess, made by putting other elements into another crystal's structure, and relaxing or resizing it with learned potentials"}, "ground_state": {"method": "r²SCAN+rVV10", "program": "dft", "energy_above_hull_meV_per_atom": 0, "magnetic_order": "none"}, "notes_on_the_results": {"notes": ["Relaxing moves the nearest atoms: 3 Sn by 0.20 Å inwards; 3 Te by 0.13 Å inwards.", "A learned potential (PET-OMat) gave DFT its first guess, and found no other low minimum by pushing the atoms around this vacancy.", "The remaining notes are on the crystal's structure and ground state.", "Learned potentials relaxed some other structures of this formula and put them higher, and DFT didn't calculate them, so one may still be lower."]}, "run_times": {"this_property": ["The learned potential PET-OMat, relaxations of a supercell with a vacancy (47 atoms, 1 defect position): 25 s on 16 vCPUs (Intel Xeon).", "r²SCAN+rVV10 relaxation in a fixed cell, 2 runs (3×3×3 k-mesh): 28 s (48 atoms, 4 steps) and 2.4 min (47 atoms, 6 steps) on 16 vCPUs.", "r²SCAN+rVV10 single point, 3 runs: from 17 s (12 atoms, 500 k-points) to 2.5 min (47 atoms, 5×5×5 k-mesh) on 16 vCPUs (Intel Xeon), summing to 3.4 min.", "r²SCAN+rVV10 single point (12 atoms, 108 k-points): 16 s on 4 vCPUs (Intel Xeon).", "Together these used 1.8 vCPU-hours.", "Its runs, timed or not, include those on the perfect crystal, but not any shared ones behind its element's energy."]}}